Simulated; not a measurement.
{"formula": "Cu3Ag", "space_group": "C2/m", "property": "relaxed structure and formation energy", "method": {"name": "r²SCAN", "program": "dft", "known_error": "On alloys and other crystals with few anions or none in our tests, it missed measured formation enthalpies by 0.05 eV per atom and volumes by 1.5% on average. Its competing phases and elements may have used one too. Put on one zero, their energies agreed within 0.13 meV per atom in nine of ten, but about one magnetic run in fifty ended in another state."}, "notes": ["A learned potential took the relaxation's first steps, and DFT finished it. No distortion of lower symmetry was looked for, except any that an order of spins or orbitals brings, so the crystal may be unstable against one.", "The hull is built from a list of measured and predicted phases of these elements, in the same method. Most of those were relaxed by a learned potential and then loosely by DFT, which in a few left the potential's cell as it was.", "In our tests the cohesive energies of 22 transition metals missed by 0.4 eV per atom on average, and a compound carries its elements' errors in proportion.", "The states at the Fermi level are averaged over about 0.1 eV.", "A label such as Cu1 counts that element's sites, in the structure's order.", "The formation energy is relative to fcc Cu and fcc Ag."], "values": {"formation_energy_eV_per_atom": 0.077, "energy_above_hull_meV_per_atom": 77, "cohesive_energy_eV_per_atom": 3.56, "band_gap_eV": 0.0, "states_at_fermi_level_per_eV_per_atom": 0.29, "unenhanced_sommerfeld_coefficient_mJ_per_K2_per_mol_of_atoms": 0.69, "density_g_per_cm3": 9.56, "volume_Å3_per_atom": 12.97, "magnetic_order": "none", "dimensions_of_bonding": 3, "is_polar": false, "nearest_neighbours_Å": {"Cu–Cu": 2.48, "Cu–Ag": 2.67}, "neighbours": {"Cu1": "9 Cu at 2.49 to 2.70 Å and 3 Ag (2 at 2.71 and 1 at 2.99 Å) [cuboctahedron]", "Cu2": "7 Cu at 2.48 to 2.70 Å and 4 Ag (2 at 2.67 and 2 at 2.68 Å)", "Cu3": "11 Cu at 2.48 to 2.70 Å and 1 Ag at 2.78 Å [cuboctahedron]", "Ag": "8 Cu at 2.67 to 2.99 Å and 5 Ag (2 at 2.70, 2 at 2.86 and 1 at 3.13 Å)"}, "lowest_mixture_of_other_formulas": [{"formula": "Cu", "share_of_atoms": 0.75}, {"formula": "Ag", "share_of_atoms": 0.25}], "energy_above_that_mixture_meV_per_atom": 77}, "structure": {"cell": {"a": 10.681, "b": 2.698, "c": 8.843, "beta": 125.48}, "sites": [["Cu", "4i", 0.1117, 0, 0.1713], ["Cu", "4i", 0.1553, 0, 0.7248], ["Cu", "4i", 0.3729, 0, 0.0591], ["Ag", "4i", 0.3908, 0, 0.5642]], "relaxed_in": "r²SCAN", "before_relaxation": {"source": "a calculated one from the Open Quantum Materials Database", "space_group": "C2/m", "cell": {"a": 10.714, "b": 2.748, "c": 8.897, "beta": 125.4}, "sites": [["Cu", "4i", 0.1119, 0, 0.1724], ["Cu", "4i", 0.1537, 0, 0.7235], ["Cu", "4i", 0.372, 0, 0.0577], ["Ag", "4i", 0.3902, 0, 0.5637]]}}, "notes_on_the_results": {"notes": ["Another structure of this formula, one from OQMD in space group P4/nmm, lies 19 meV per atom below the crystal. That structure has a formation energy of 0.058 eV per atom and 12.9 Å³ per atom, and is listed with 8 atoms in its primitive cell. On its own mesh of k-points, that structure's gap is zero in r²SCAN.", "No lower state came from starting with parallel spins."]}, "run_times": {"relaxation_and_ground_state": ["The learned potential PET-MAD, first guess at the structure, which DFT may not use (8 atoms): 11 s on 4 vCPUs (Intel Xeon).", "r²SCAN single point, 4 runs (8 atoms): from 14 s (108 k-points, spin-polarised) to 25 s (320 k-points, spin-polarised, light settings) on 4 vCPUs (AMD EPYC), summing to 79 s.", "r²SCAN single point (8 atoms, 864 k-points): 13 s on 16 vCPUs (AMD EPYC).", "r²SCAN relaxation, 2 runs (8 atoms): 13 s (432 k-points, 7 steps) and 24 s (864 k-points, 5 steps) on 16 vCPUs (AMD EPYC).", "r²SCAN single point with band energies (8 atoms, 450 k-points, bands at 514 k-points): 17 s on 16 vCPUs (AMD EPYC).", "Together these used 24 vCPU-minutes."]}}